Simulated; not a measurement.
{"formula": "Mg3ZrRh3", "space_group": "Cmmm", "property": "electric field gradients and quadrupole couplings", "method": {"name": "r²SCAN", "program": "dft", "known_error": "In our tests on 74 crystals, 83 quadrupole couplings of various elements lay typically 10% from the measured ones, and within 25% four times in five, though small ones can be far off."}, "notes": ["The gradients are for atoms at rest. Vzz is the tensor's principal value of largest size. A coupling is the size of eQVzz/h, for the isotope's tabulated quadrupole moment Q (Stone, IAEA, INDC(NDS)-0833, 2021). A site's number counts its element's sites in the structure's order."], "caution": "Some of these results are doubtful; see the notes after them.", "structure": {"cell": {"a": 8.809, "b": 8.988, "c": 6.219}, "sites": [["Mg", "4g", 0.2534, 0, 0], ["Mg", "4h", 0.2555, 0, 0.5], ["Mg", "4i", 0, 0.2505, 0], ["Zr", "4j", 0, 0.2358, 0.5], ["Rh", "4k", 0, 0, 0.246], ["Rh", "8m", 0.25, 0.25, 0.2483]], "relaxed_in": "r²SCAN", "starting_structure": "a calculated one from the Alexandria database"}, "values": {"sites": {"Mg1": {"Vzz_1e21_V_per_m2": 1.48, "asymmetry": 0.78, "Vzz_axis": "along a", "isotope": "25Mg", "quadrupole_coupling_size_MHz": 7.12, "highest_NQR_line_MHz": 1.95}, "Mg2": {"Vzz_1e21_V_per_m2": -1.36, "asymmetry": 0.94, "Vzz_axis": "along b", "isotope": "25Mg", "quadrupole_coupling_size_MHz": 6.56, "highest_NQR_line_MHz": 1.75}, "Mg3": {"Vzz_1e21_V_per_m2": 1.43, "asymmetry": 0.72, "Vzz_axis": "along b", "isotope": "25Mg", "quadrupole_coupling_size_MHz": 6.87, "highest_NQR_line_MHz": 1.9}, "Zr": {"Vzz_1e21_V_per_m2": 7.85, "asymmetry": 0.91, "isotope": "91Zr", "quadrupole_coupling_size_MHz": 33.4, "highest_NQR_line_MHz": 8.97}, "Rh1": {"Vzz_1e21_V_per_m2": 5.77, "asymmetry": 0.78}, "Rh2": {"Vzz_1e21_V_per_m2": 8.3, "asymmetry": 0.35}}}, "ground_state": {"method": "r²SCAN", "program": "dft", "energy_above_hull_meV_per_atom": 100, "magnetic_order": "none"}, "notes_on_the_results": {"notes": ["At Zr, Rh1 and Rh2, a coarser mesh of k-points may change the gradient by up to a quarter, or by 0.04 × 10²¹ V/m² where it is small.", "Where the asymmetry is near 1, Vzz's sign and axis say little."]}, "run_times": {"this_property": ["r²SCAN single point with electric field gradients, 2 runs (14 atoms): 16 s (360 k-points) and 29 s (800 k-points) on 16 vCPUs (Intel Xeon)."]}}